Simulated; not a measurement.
{"formula": "BaLa2WO7", "space_group": "P2_1/c", "property": "Bader charges", "method": {"name": "r²SCAN, with Bader's analysis of the density", "program": "our DFT code", "known_error": "In our tests on over 100 crystals, our DFT code's and VASP's mean charges of an element differed by 0.01 e in the median, and by about 0.3 e at most, in perchlorates, where our DFT code's match a calculation with all the electrons."}, "notes": ["Sites are numbered by element in the order of the structure's list, and are given only where an element's atoms differ by 0.05 e or more.", "A Bader charge is not an oxidation state: in a salt it's usually smaller, and in an alloy it also counts how the atoms share the space.", "Our own script averages the atoms' charges, and gives any maximum of the density on a bond between two like atoms of a non-metal or metalloid to those atoms.", "The values leave out spin–orbit coupling.", "The remaining notes are on the crystal's structure and ground state.", "In a wide-gap oxide of Ti, V, Nb, Ta, Mo or W, the gap in r²SCAN is typically 0 to 15% below the measured edge of absorption, by our tests."], "structure": {"cell": {"a": 8.906, "b": 5.84, "c": 12.882, "beta": 105.07}, "sites": [["Ba", "4e", 0.0177, 0.0173, 0.3654], ["La", "4e", 0.3042, 0.5127, 0.4162], ["La", "4e", 0.4332, 0.0176, 0.6319], ["W", "4e", 0.2182, 0.0264, 0.1616], ["O", "4e", 0.0045, 0.0262, 0.1572], ["O", "4e", 0.1932, 0.2383, 0.0418], ["O", "4e", 0.2051, 0.7306, 0.5692], ["O", "4e", 0.2423, 0.1891, 0.7479], ["O", "4e", 0.2649, 0.6458, 0.7927], ["O", "4e", 0.4425, 0.047, 0.1784], ["O", "4e", 0.4948, 0.2381, 0.4901]], "relaxed_in": "r²SCAN", "starting_structure": "a calculated one from the Materials Project"}, "values": {"mean_charges_e": {"Ba": 1.6, "La": 2.17, "W": 3.09, "O": -1.29}, "charges_of_unlike_sites_e": {"O1": -1.26, "O2": -1.29, "O3": -1.27, "O4": -1.32, "O5": -1.28, "O6": -1.29, "O7": -1.34}, "mean_basin_volumes_Å3": {"Ba": 22.7, "La": 17.9, "W": 8.6, "O": 13.5}}, "ground_state": {"method": "r²SCAN", "program": "our DFT code", "energy_above_hull_meV_per_atom": 0, "magnetic_order": "none"}, "run_times": {"this_property": ["Our DFT code, r²SCAN single point with Bader charges (44 atoms, 72 k-points): 47 s on 16 vCPUs (AMD EPYC)."]}}